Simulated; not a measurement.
{"formula": "BaPd2In", "space_group": "R-3m", "property": "plasma frequency and Fermi velocity", "method": {"name": "r²SCAN", "program": "The DFT code and BoltzTraP2 26.3.1", "known_error": "In our tests on 28 metals, its plasma frequencies missed the measured ones by 13% in the median and were mostly too high, most of all in the magnets Fe and FeSn, at 1.7 and 2.6 times the measured."}, "notes": ["BoltzTraP2 interpolated the bands from 4039 irreducible k-points. The sums over the Fermi surface are at 300 K, without spin–orbit coupling. The plasma frequency is Drude's, unscreened. All electrons are taken to have one mean free path λ, which isn't calculated. Correlations that make electrons heavier are left out."], "structure": {"cell": {"a": 4.66, "c": 16.583}, "sites": [["Ba", "3a", 0, 0, 0], ["Pd", "6c", 0, 0, 0.1946], ["In", "3b", 0, 0, 0.5]], "relaxed_in": "r²SCAN", "starting_structure": "a calculated one from the Alexandria database"}, "values": {"plasma_frequency_eV": 4.81, "rms_fermi_velocity_1e5_m_per_s": 6.69, "resistivity_times_mean_free_path_1e-16_ohm_m2": 15.4, "lowest_plasma_frequency_eV": 2.19, "highest_plasma_frequency_eV": 5.69, "resistivity_times_mean_free_path_along_best_axis_1e-16_ohm_m2": 11.4, "resistivity_times_mean_free_path_along_worst_axis_1e-16_ohm_m2": 50.9}, "ground_state": {"method": "r²SCAN", "program": "dft", "energy_above_hull_meV_per_atom": 10, "magnetic_order": "none"}, "notes_on_the_results": {"notes": ["The plasma frequency is 5.69 eV in the ab plane and 2.19 along c, with a root mean square of 4.81. On their own k-mesh, these sums have 0.51 states per eV and atom at the Fermi level.", "The resistivity times λ is 11.4 × 10⁻¹⁶ Ω m² in the ab plane and 50.9 along c, with a harmonic mean of 15.4.", "The remaining notes are on the crystal's structure and ground state.", "The crystal lies 10 meV per atom above another structure of this formula, one from OQMD in space group Pmmn."]}, "run_times": {"this_property": ["r²SCAN single point with band energies, 6 runs (4 atoms, 500 k-points): from 12 s (bands at 80 k-points) to 23 s (bands at 320 k-points) on 4 vCPUs (AMD EPYC), summing to 1.8 min.", "r²SCAN single point with band energies, 4 runs (4 atoms, 500 k-points): from 7 s (bands at 550 k-points) to 19 s (bands at 2,019 k-points) on 16 vCPUs (AMD EPYC), summing to 58 s.", "BoltzTraP2, band interpolation and Boltzmann transport, 4 runs (4 atoms, 3 bands): from 7 s (80 irreducible k-points) to 16 s (1,465 irreducible k-points) on 4 vCPUs (Intel Xeon), summing to 42 s.", "BoltzTraP2, band interpolation and Boltzmann transport (4 atoms, 3 bands, 4,039 irreducible k-points): 67 s on 32 vCPUs (AMD EPYC).", "Together these used 61 vCPU-minutes."]}}